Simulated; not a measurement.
{"formula": "YAuSn", "space_group": "P6_3mc", "property": "surface energy and work function", "of": {"face": "(1 0 -1 0)", "termination": "AuSn, with 2 Y at 1.35 Å beneath it as cut"}, "method": {"name": "r²SCAN on a slab", "program": "dft", "known_error": "In our r²SCAN tests, work functions were 0.2 eV too low on average and up to 0.7 (37 faces of 16 crystals), and five elements' mean surface energies within 21% of measurement; compounds' are untested."}, "notes": ["The surface stress is rough: in our test on one face of a metal, it went from 0.8 to 1.9 N/m with the mesh and the thickness.", "The slab is bare and stoichiometric. A learned potential (PET-OMat) chose its cut and starting positions, from which r²SCAN relaxed it. A reconstruction may have been missed, and no other thickness was tried.", "The values leave out spin–orbit coupling.", "The remaining notes are on the crystal's structure and ground state.", "A real form can lie above another if it is made at high pressure or temperature. DFT can also misrank two forms, as r²SCAN puts rutile above anatase, and hcp Co above bcc."], "structure": {"cell": {"a": 4.669, "c": 7.481}, "sites": [["Y", "2a", 0, 0, 0], ["Au", "2b", "1/3", "2/3", 0.1712], ["Sn", "2b", "1/3", "2/3", 0.775]], "relaxed_in": "r²SCAN", "starting_structure": "a measured one from the Crystallography Open Database", "slab": {"atoms": 24, "thickness_A": 16.2, "surface_cell": {"a": 4.67, "b": 7.48, "gamma": 90.0}}}, "values": {"surface_energy_J_per_m2": 1.39, "work_function_eV": 4.56, "tensile_surface_stress_averaged_over_directions_N_per_m": 1.2, "outer_atoms_move_out_from_slab_middle_A": {"Au": -0.19, "Sn": 0.13}}, "ground_state": {"method": "r²SCAN", "program": "dft", "energy_above_hull_meV_per_atom": 51, "magnetic_order": "none"}, "notes_on_the_results": {"notes": ["The cut breaks 11.5 Au–Sn (2.81 Å), 11.5 Y–Au (2.98 to 3.65 Å) and 11.5 Y–Sn (3.18 to 3.39 Å) bonds per nm², for the two new faces together.", "Another cut of this face gives 1.36 J/m².", "The remaining notes are on the crystal's structure and ground state.", "The crystal lies 51 meV per atom above another structure of this formula, one built by analogy with a form of HoAuSn, in space group F-43m."]}, "run_times": {"this_property": ["The learned potential PET-OMat, first guess at the structure, which DFT may not use (6 atoms): 9 s on 4 vCPUs (Intel Xeon).", "The learned potential PET-OMat, screening and relaxations of candidate slabs, 3 runs (at most 112 atoms): from 27 s (1 face) to 4.5 min (12 faces) on 16 vCPUs, summing to 6.0 min.", "r²SCAN relaxation in a fixed cell, 6 runs (cell with vacuum): from 13 s (12 atoms, 64 k-points, 4 steps) to 4.9 min (60 atoms, 16 k-points, 7 steps) on 16 vCPUs (AMD EPYC), summing to 11 min.", "r²SCAN single point, 7 runs: from 31 s (12 atoms, 756 k-points) to 3.2 min (60 atoms, 30 k-points, cell with vacuum) on 16 vCPUs (AMD EPYC), summing to 10 min.", "r²SCAN single point, 4 runs: from 26 s (6 atoms, 1,296 k-points) to 1.9 min (6 atoms, 1,632 k-points) on 4 vCPUs (AMD EPYC), summing to 4.7 min.", "Together these used 7.6 vCPU-hours.", "These runs were for 6 cuts of its faces together."]}}